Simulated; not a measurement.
{"formula": "Y4InSe3", "space_group": "Cmmm", "property": "orbital make-up of the electronic states", "method": {"name": "r²SCAN+rVV10, with Löwdin's projections of the states", "program": "our DFT code", "known_error": "In our tests on 61 crystals, our DFT code and VASP agreed within 0.05 eV on a centre and 1 point on a share nine times in ten, but another choice of orbitals often changes a share by 10 to 60% of itself, and typically moves a centre by 0.1 eV, or by 0.3 for an early metal's d and 0.7 for a metal's p."}, "notes": ["Our DFT code projects the states on free atoms' orbitals, made orthogonal by Löwdin's method, and our own script averages over energy, so counts and shares are approximate.", "A shell's centre is the mean energy of the middle 80% of its filled states, over all its element's atoms, and its marks are the means around their 10% and 90% points. Its count includes its share of the bonds, so a formally empty shell has one too.", "Energies are from the Fermi level, and states are counted down to −17 eV. A shell may have gaps between its marks, so its centre is a mean and needn't be a level. Weight in a distant band can pull a mark far out, and the centre too.", "Densities of states are of both spins, and are converged to about 5%, except beside narrow peaks and in dips. Those at the Fermi level are averaged over about 0.1 eV, so beside a steep edge they take in its tail.", "The rest of the states lies in shells that aren't named, such as most elements' outer s, or in no orbital, as between the atoms. Most metals' empty p shells aren't projected on, so their neighbours' counts and shares take in part of that weight.", "The d shell of Y is wide enough to take in part of the neighbours' states, so its weight in the filled states and at the Fermi level can be too high.", "These states are calculated without spin–orbit coupling, which would split In 5p and Se 4p."], "caution": "The crystal's structure or ground state is in some doubt; see the notes after the results.", "values": {"filled_shells": {"In 5s": {"electrons_per_atom": 1.2, "centre_eV": -5.68, "lower_mark_eV": -6.8, "upper_mark_eV": -4.5}, "In 5p": {"electrons_per_atom": 2.5, "centre_eV": -1.41, "lower_mark_eV": -4.2, "upper_mark_eV": -0.6}, "Y 4d": {"electrons_per_atom": 2.1, "centre_eV": null, "lower_mark_eV": null, "upper_mark_eV": -0.5}, "Se 4p": {"electrons_per_atom": 4.6, "centre_eV": -4.91, "lower_mark_eV": -6.0, "upper_mark_eV": -4.1}}, "states_at_the_fermi_level_per_eV_per_atom": 0.39, "mean_states_per_eV_per_atom_in_ranges_from_the_fermi_level": {"−1.5 to 0 eV": 0.47, "−0.3 to 0 eV": 0.31, "0 to 0.3 eV": 0.44, "0 to 1.5 eV": 0.55}, "shares_at_the_fermi_level_percent": {"Y 4d": 74, "In 5p": 12, "Se 4p": 6, "the rest": 7}, "states_at_the_fermi_level_per_eV_per_atom_of_its_element": {"In 5s": 0.004, "In 5p": 0.38, "Y 4d": 0.58, "Se 4p": 0.067}}, "structure": {"cell": {"a": 8.471, "b": 11.785, "c": 4.04}, "sites": [["In", "2a", 0, 0, 0], ["Y", "4h", 0.2568, 0, 0.5], ["Y", "4i", 0, 0.2499, 0], ["Se", "2b", 0.5, 0, 0], ["Se", "4f", 0.25, 0.25, 0.5]], "relaxed_in": "r²SCAN+rVV10", "starting_structure": "a guess, made by putting other elements into a known structure and scaling its cell"}, "ground_state": {"method": "r²SCAN+rVV10", "program": "our DFT code", "energy_above_hull_meV_per_atom": 31, "magnetic_order": "none"}, "notes_on_the_results": {"notes": ["Part of Y 4d lies far down, among the s bands, which pull its lower mark down to −9.3 eV, and can pull its centre too, which comes out at −3.18 eV, so neither is given as a value.", "Within 1.5 eV of the Fermi level the density of states, per eV and atom and averaged over about 0.1 eV, is highest (0.87) at the upper end of that range. Within 1.5 eV of the Fermi level it is lowest (0.24) at −0.35 eV.", "The remaining notes are on the crystal's structure and ground state.", "The crystal lies 31 meV per atom above another structure of this formula, one from Alexandria in space group I4/mmm."]}, "run_times": {"this_property": ["Our DFT code, r²SCAN+rVV10 single point with density of states (8 atoms, 225 k-points, 1,600-point k-mesh for the density of states): 18 s on 16 vCPUs (AMD EPYC)."]}}